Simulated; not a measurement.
{"formula": "ReCO4N3H6", "space_group": "P-1", "property": "spin–orbit splittings at the band edges", "method": {"name": "r²SCAN with spin–orbit coupling", "program": "dft", "known_error": "In our tests on 11 semiconductors with no atom heavier than tellurium, r²SCAN's split-off energies were typically 5% under the measured ones (in Carrier and Wei, arXiv:cond-mat/0403409), while its gaps are usually too narrow, and its spin splittings have had only one test against measurement (Sakano et al., arXiv:1205.3005)."}, "notes": ["The bands, and so the gap, were made self-consistent with spin–orbit coupling, with no atom moved.", "The crystal has an inversion, which with time reversal keeps every level twofold, so no band's spins are split.", "Coordinates of k are in the reciprocal axes of the conventional cell.", "The remaining notes are on the crystal's structure and ground state.", "In a crystal of molecules, the gap in r²SCAN+rVV10 was typically 35 to 45% narrower than by G₀W₀ in our tests."], "structure": {"cell": {"a": 4.854, "b": 7.665, "c": 8.421, "alpha": 73.88, "beta": 88.98, "gamma": 80.75}, "sites": [["Re", "2i", 0.0039, 0.2564, 0.1825], ["C", "2i", 0.4508, 0.7528, 0.3225], ["O", "2i", 0.0655, 0.9649, 0.7351], ["O", "2i", 0.1242, 0.6595, 0.0195], ["O", "2i", 0.1394, 0.6067, 0.6946], ["O", "2i", 0.3617, 0.2455, 0.1845], ["N", "2i", 0.2729, 0.6337, 0.3553], ["N", "2i", 0.4509, 0.1921, 0.556], ["N", "2i", 0.467, 0.1816, 0.8314], ["H", "2i", 0.1764, 0.6088, 0.2603], ["H", "2i", 0.1912, 0.6043, 0.4694], ["H", "2i", 0.309, 0.1054, 0.5829], ["H", "2i", 0.3089, 0.1078, 0.8482], ["H", "2i", 0.4832, 0.7622, 0.0798], ["H", "2i", 0.4968, 0.7547, 0.5622]], "relaxed_in": "r²SCAN+rVV10", "starting_structure": "a measured one from the Crystallography Open Database"}, "values": {"r²SCAN_gap_without_the_coupling_eV": 4.0, "r²SCAN_gap_with_the_coupling_eV": 3.98, "valence_top_at": "zone-boundary point k = (0.5, 0.5, 0.5)", "conduction_bottom_at": "zone-boundary point k = (0.5, 0, −0.5)", "valence_spin_splitting_meV": 0, "valence_spin_splitting_coefficient_α_eV_Å": 0, "conduction_spin_splitting_meV": 0, "conduction_spin_splitting_coefficient_α_eV_Å": 0}, "ground_state": {"method": "r²SCAN+rVV10", "program": "dft", "energy_above_hull_meV_per_atom": 21, "magnetic_order": "none"}, "notes_on_the_results": {"notes": ["Without the coupling, neither edge is a threefold level that lies clear of the other bands, so no split-off energy is given."]}, "run_times": {"this_property": ["r²SCAN single point, 2 runs (30 atoms): 6 s (36 k-points) and 14 s (140 k-points) on 16 vCPUs (AMD EPYC).", "r²SCAN single point with band energies, 2 runs (30 atoms, 36 k-points): 9 s (bands at 148 k-points) and 10 s (bands at 52 k-points) on 16 vCPUs (AMD EPYC).", "r²SCAN+SOC single point with band energies (30 atoms, 36 k-points, with a search for the band edges over many further k-points): 15 s on 16 vCPUs (AMD EPYC).", "Together these used 14 vCPU-minutes."]}}